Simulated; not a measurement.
{"formula": "InAl4Sb5", "space_group": "Imm2", "property": "surface energy and band edges", "of": {"face": "(0 3 1)", "terminations": ["Sb, with Al at 0.19 Å and Sb at 1.03 Å beneath it as cut", "Al, with Sb at 0.17 Å and In at 0.91 Å beneath it as cut"]}, "method": {"name": "r²SCAN+rVV10 on a slab", "program": "dft"}, "notes": ["The cut breaks 6.3 Al–Sb (2.66 to 2.68 Å) and 1.6 In–Sb (2.82 Å) bonds per nm², for the two new faces together.", "The slab's two sides differ, so its energy and stress are their means, and any pair of numbers is in the order of the terminations.", "The slab is bare and stoichiometric. A learned potential (PET-OMat) chose its cut.", "The values leave out spin–orbit coupling.", "The remaining notes are on the crystal's structure and ground state.", "The gap in r²SCAN+rVV10 is typically 20 to 30% too narrow, by our tests.", "With spin–orbit coupling a gap in r²SCAN+rVV10 is usually too narrow, so it needn't be nearer the real one than the gap without."], "caution": "Some of these results are doubtful; see the notes after them.", "structure": {"cell": {"a": 4.401, "b": 22.021, "c": 6.23}, "sites": [["In", "2a", 0, 0, 0], ["Al", "4d", 0, 0.2021, 0.0005], ["Al", "4d", 0, 0.3975, 0.9989], ["Sb", "2b", 0, 0.5, 0.2244], ["Sb", "4d", 0, 0.1053, 0.2564], ["Sb", "4d", 0, 0.3, 0.2548]], "relaxed_in": "r²SCAN+rVV10", "starting_structure": "a calculated one, made by putting other elements into a structure from the Materials Project or the Crystallography Open Database and relaxing it with the learned potential PET-OMat", "slab": {"atoms": 100, "thickness_A": 23.8, "surface_cell": {"a": 8.8, "b": 14.61, "gamma": 81.3}}}, "values": {"mean_surface_energy_J_per_m2": null, "ionisation_energy_eV": null, "electron_affinity_eV": null}, "ground_state": {"method": "r²SCAN+rVV10", "program": "dft", "energy_above_hull_meV_per_atom": 3, "magnetic_order": "none"}, "notes_on_the_results": {"notes": ["As cut, the slab has an electric field inside, from a polar cut or from charge that passes between its sides, and it wasn't relaxed. Another termination of this face needn't have one. Such a field tilts a slab's levels, and makes its energy depend on its thickness. So its figures are unreliable, and none is given as a value."], "on_the_method": {"known_error": "None applies, since it gives no value."}}, "run_times": {"this_property": ["The learned potential PET-OMat, first guess at the structure, which DFT may not use (10 atoms): 9 s on 4 vCPUs (AMD EPYC).", "The learned potential PET-OMat, screening and relaxations of candidate slabs, 4 runs (at most 128 atoms): from 78 s (1 face) to 4.2 min (14 faces) on 16 vCPUs, summing to 9.2 min.", "r²SCAN+rVV10 single point, 29 runs: from 9 s (20 atoms, 36 k-points) to 7.1 min (100 atoms, 28 k-points, cell with vacuum) on 16 vCPUs (AMD EPYC), summing to 50 min.", "r²SCAN+rVV10 single point, 9 runs (10 atoms): from 12 s (48 k-points) to 32 s (140 k-points) on 4 vCPUs (AMD EPYC), summing to 2.7 min.", "r²SCAN+rVV10 relaxation in a fixed cell, 3 runs (10 atoms, 12 k-points, cell with vacuum, 4 steps): 18 to 20 s each on 4 vCPUs (AMD EPYC), summing to 57 s.", "r²SCAN+rVV10 relaxation in a fixed cell, 11 runs (cell with vacuum): from 18 s (20 atoms, 20 k-points, 4 steps) to 10 min (80 atoms, 20 k-points, 7 steps) on 16 vCPUs (AMD EPYC), summing to 23 min.", "r²SCAN+rVV10 single point with band energies, 5 runs (cell with vacuum): from 29 s (20 atoms, 35 k-points, bands at 26 k-points) to 7.0 min (80 atoms, 35 k-points, bands at 17 k-points) on 16 vCPUs (AMD EPYC), summing to 14 min.", "r²SCAN+rVV10 single point with band energies, 2 runs (10 atoms, bands at 1 k-point): 9 s (25 k-points) and 13 s (64 k-points) on 4 vCPUs (AMD EPYC).", "HSE06 single point with band energies (10 atoms, 64 k-points, bands at 3 k-points): 66 s on 16 vCPUs (AMD EPYC).", "HSE06 single point, 4 runs (cell with vacuum): from 77 s (10 atoms, 12 k-points) to 19 min (30 atoms, 8 k-points) on 16 vCPUs (AMD EPYC), summing to 24 min.", "HSE06 single point, 2 runs (60 atoms, cell with vacuum): 42 min (3 k-points) and 52 min (6 k-points) on 32 vCPUs (AMD EPYC).", "Together these used 83 vCPU-hours.", "These runs were for 8 cuts of its faces together."]}}